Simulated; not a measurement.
{"formula": "Cs3Rb3ZnCoO5", "space_group": "Cm", "property": "effective masses", "method": {"name": "r²SCAN+U without spin–orbit coupling or phonons, as the bare bands' conductivity masses, averaged over each edge's carriers at 300 K", "program": "The DFT code and BoltzTraP2 26.3.1"}, "notes": ["A carrier's mass is the harmonic mean over directions.", "The distance to the next band is the least at one k-point, among the states within 0.1 eV of the edge.", "A density-of-states mass is that of one band with both spins which would hold as many carriers.", "The moments are held in their order, which a real crystal may have lost at 300 K. Another order, even of nearly the same energy, can halve or double a heavy mass.", "Values are capped at 50 mₑ. A heavier mass is only rough, and the interpolation's noise can make it far too light.", "These masses can depend strongly on the U, and with the same U two codes differed by a quarter in one of our tests. Real carriers in such a crystal may hop as small polarons, which are left out.", "Coordinates of k are in the reciprocal axes of the conventional cell.", "The remaining notes are on the crystal's structure and ground state.", "In our tests on oxides, the gap in r²SCAN with a U missed measured ones by 0.5 eV on average, and was about as often too wide as too narrow.", "r²SCAN+U can choose the wrong magnetic order, or give one to a crystal that really has none."], "caution": "Some of these results are doubtful; see the notes after them.", "values": {"electron_mass_mₑ": 0.43, "electron_masses_by_direction_mₑ": {"along b": 0.39, "at 13° from [101]": 0.4, "at 10° from [10−1]": 0.5}, "electron_density_of_states_mass_mₑ": 0.26, "effective_density_of_conduction_states_at_300_K_per_cm3": 3.4e+18, "conduction_bottom_at": "Γ", "distance_to_the_next_conduction_band_of_its_spin_eV": 1.56, "distance_to_the_conduction_bottom_of_the_other_spin_eV": 0.17, "hole_mass_mₑ": 38, "hole_masses_by_direction_mₑ": {"at 5° from [101]": 30, "at 3° from [10−1]": 39, "along b": "over 50"}, "hole_density_of_states_mass_mₑ": 8.5, "effective_density_of_valence_states_at_300_K_per_cm3": 6.2e+20, "valence_top_at": "zone-boundary point k = (0, 1, 0.5)", "distance_to_the_next_valence_band_of_its_spin_eV": 0.36, "distance_to_the_valence_top_of_the_other_spin_eV": 0.21}, "structure": {"cell": {"a": 7.341, "b": 12.038, "c": 7.034, "beta": 95.87}, "sites": [["Cs", "2a", 0, 0, 0], ["Cs", "4b", 0.1264, 0.2955, 0.7894], ["Rb", "2a", 0.2673, 0, 0.6018], ["Rb", "4b", 0.1426, 0.2661, 0.3012], ["Zn", "2a", 0.8258, 0, 0.4876], ["Co", "2a", 0.4245, 0, 0.1381], ["O", "2a", 0.5743, 0, 0.3833], ["O", "4b", 0.341, 0.134, 0.0413], ["O", "4b", 0.4451, 0.3647, 0.5509]], "relaxed_in": "r²SCAN+U (U = 2.3 eV on Co)", "starting_structure": "a calculated one from the Open Quantum Materials Database"}, "ground_state": {"method": "r²SCAN+U", "program": "dft", "energy_above_hull_meV_per_atom": 7, "magnetic_order": "ferromagnetic", "kind_of_order_is_decided_in_this_method": false}, "notes_on_the_results": {"notes": ["Holes, whose edge lies at the zone-boundary point k = (0, 1, 0.5): 29.8 mₑ at 5° from [101], 39.1 at 3° from [10−1] and 52 along b, with a harmonic mean of 38.3. Their density-of-states mass, that of one band with both spins which would hold as many carriers as all their valleys do, is 8.53 mₑ. At the edge's own wavevector, the next band of its spin lies 0.54 eV lower. Among the states within 0.1 eV of the edge, that vertical distance falls to about 0.36 eV. The other spin's edge lies about 0.21 eV lower.", "The remaining notes are on the crystal's structure and ground state.", "The magnetic order is undecided, since the lowest states are too close to rank with confidence. The spins lie 7.0 Å or more apart and hardly couple, so they would be paramagnetic at all but the lowest temperatures.", "The gap depends on the order: in r²SCAN+U and on the same k-points, another state, with opposed spins and no net moment, has a gap that is 0.11 eV wider."], "on_the_method": {"known_error": "We have no test on magnets or on bands as narrow as its holes', whose masses depend strongly on the functional and the U, and whose real carriers often hop as small polarons."}}, "run_times": {"this_property": ["r²SCAN+U single point with band energies, 6 runs (13 atoms, 128 k-points, spin-polarised): from 14 s (bands at 32 k-points) to 2.6 min (bands at 320 k-points) on 16 vCPUs, summing to 8.0 min.", "BoltzTraP2, band interpolation and Boltzmann transport (13 atoms, 6 bands, 281 irreducible k-points): 20 s on 4 vCPUs (AMD EPYC).", "Together these used 2.2 vCPU-hours."]}}